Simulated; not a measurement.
{"material": "amorphous Ca₀.₆Hf₀.₄O₁.₄ on 4H-SiC", "family": "amorphous insulators on GaN and silicon carbide", "design": {"channel": "4H-SiC", "host": "Ca", "guest": "Hf", "share": 0.4, "nitrogen": 0}, "what": "one cell of amorphous Ca₀.₆Hf₀.₄O₁.₄", "formula": "Ca27Hf18O63", "method": "Quenched from the melt with the learned potential PET-MAD, which also gave the vibrations, and relaxed with its cell in r²SCAN (our DFT code). The gap with vibrations is from one snapshot, so its difference from the gap at rest is noisy. A gap is at Γ. It passes over one filled level for every 20 anions, and up to as many empty ones that are spread over fewer than ten atoms. The optical permittivity is from r²SCAN in VASP.", "check_against_measurements": {"summary": "Barriers for holes were compared with 18 photoemission values from three groups, mostly of simple oxides on GaN. A change of insulator within one group's values was 0.63 eV off, against 1.03 eV for predicting no change, but among the metal oxides alone it was hardly better than predicting no change. Barriers for electrons failed the same check (1.6 eV off, no better than no change), and oxynitrides, the interface's own dipole and the other properties are unchecked.", "properties": {"barrier for holes": {"bar": "missed, with an error in a change of 0.63 eV, where 0.5 was allowed and predicting no change gives 1.03", "least_change_taken_as_resolved": "0.65 eV"}}, "failed": {"barrier for electrons": "an error in a change of 1.63 eV, against a bar of 0.50 and 1.60 for predicting no change"}}, "known_limit": "Against 12 measured cases on GaN and SiC, ten of this method's conduction edges were within about 0.8 eV, as often high as low. MgO's was about 3 eV too low, and that of an oxide of Al and Ti 1.5 eV too high. So a change in the barrier for electrons between insulators was no better than predicting none.", "caveats": ["By our own rule, a cell is partly crystallised if its cations' strongest Bragg peak is over half a perfect crystal's. Glassy ones have 0.15 to 0.4 of it, and some lie between.", "The hybrid's gaps of these glasses can miss those of real films by about 2 eV either way. Silica's is 9.9 eV against a measured 8.9 (Afanas'ev and Stesmans, 2000), and MgO's barriers on GaN are 2.3 eV for holes and 0.1 for electrons, against a measured 1.2 and 2.8 (Supardan and colleagues, 2019)."], "quench_ps": 13.8, "partly_crystallised": false, "density_g_cm3": 5.541, "optical_permittivity_zz": 3.505, "gap_ev": {"r2scan": 4.034, "hse06": 5.013, "dielectric_dependent_pbe0": 6.067, "dielectric_dependent_pbe0_with_vibrations": 5.909}, "cations": {"Ca": {"anions_around": 5.444, "median_bond_angstrom": 2.348}, "Hf": {"anions_around": 5.722, "median_bond_angstrom": 2.07}}, "largest_force_left_ev_angstrom": 0.028, "structure_from_learned_potential": {"lattice_angstrom": [[11.691, 0.0, 0.0], [0.0, 11.691, 0.0], [0.0, 0.0, 11.691]], "sites_fractional": [["O", 0.9671, 0.2817, 0.7474], ["Ca", 0.3428, 0.5313, 0.828], ["O", 0.2894, 0.8868, 0.0532], ["O", 0.2399, 0.599, 0.4774], ["Ca", 0.8044, 0.0433, 0.0227], ["Ca", 0.2984, 0.3098, 0.9949], ["O", 0.397, 0.1523, 0.0709], ["Hf", 0.6617, 0.0928, 0.7387], ["Ca", 0.8193, 0.3737, 0.625], ["O", 0.6472, 0.6823, 0.8144], ["O", 0.5599, 0.6867, 0.0723], ["Hf", 0.3395, 0.5288, 0.3567], ["Ca", 0.839, 0.2804, 0.8909], ["O", 0.651, 0.2414, 0.9656], ["O", 0.401, 0.8132, 0.8637], ["O", 0.0924, 0.9262, 0.2027], ["Ca", 0.6942, 0.2809, 0.1493], ["Ca", 0.338, 0.1164, 0.7405], ["O", 0.2186, 0.2486, 0.8293], ["O", 0.8744, 0.0937, 0.3642], ["O", 0.6944, 0.2627, 0.7288], ["O", 0.0299, 0.9766, 0.7063], ["O", 0.9583, 0.2997, 0.5122], ["O", 0.7222, 0.3194, 0.4538], ["O", 0.3455, 0.6397, 0.0192], ["Ca", 0.0829, 0.6093, 0.6268], ["Hf", 0.0987, 0.3692, 0.8089], ["O", 0.02, 0.7856, 0.5195], ["O", 0.9878, 0.3824, 0.9596], ["O", 0.4856, 0.0056, 0.4414], ["O", 0.8411, 0.766, 0.6759], ["O", 0.7585, 0.5548, 0.6064], ["O", 0.7026, 0.8546, 0.4066], ["Ca", 0.6016, 0.7331, 0.268], ["Hf", 0.5234, 0.7784, 0.7557], ["Hf", 0.5851, 0.3557, 0.8397], ["Hf", 0.5394, 0.1076, 0.9965], ["O", 0.1747, 0.7579, 0.7024], ["O", 0.7463, 0.6077, 0.3201], ["O", 0.3267, 0.4463, 0.1603], ["Hf", 0.804, 0.6285, 0.7553], ["O", 0.6476, 0.085, 0.1396], ["Ca", 0.5619, 0.5523, 0.6113], ["Hf", 0.2065, 0.5708, 0.1054], ["O", 0.2881, 0.0715, 0.3085], ["O", 0.1343, 0.0611, 0.5099], ["O", 0.4656, 0.4799, 0.4672], ["O", 0.1858, 0.4514, 0.6864], ["Hf", 0.9841, 0.5624, 0.957], ["Ca", 0.999, 0.1421, 0.6235], ["O", 0.1762, 0.486, 0.9379], ["Hf", 0.6041, 0.9224, 0.5267], ["Ca", 0.9093, 0.8843, 0.8138], ["Ca", 0.3344, 0.7435, 0.5701], ["O", 0.8408, 0.8919, 0.1243], ["O", 0.9762, 0.5577, 0.4134], ["Ca", 0.3244, 0.2589, 0.2502], ["Hf", 0.4753, 0.5319, 0.0994], ["O", 0.4249, 0.645, 0.7078], ["Ca", 0.5596, 0.2143, 0.4818], ["O", 0.2429, 0.8642, 0.4416], ["O", 0.5872, 0.9352, 0.708], ["Ca", 0.1737, 0.0388, 0.0554], ["Hf", 0.1251, 0.8918, 0.6006], ["O", 0.8805, 0.2081, 0.0761], ["O", 0.719, 0.4609, 0.8501], ["O", 0.5334, 0.7706, 0.5702], ["Ca", 0.7111, 0.5993, 0.9993], ["Ca", 0.0882, 0.404, 0.4109], ["O", 0.6809, 0.0771, 0.5687], ["O", 0.0326, 0.2578, 0.296], ["Ca", 0.6203, 0.4496, 0.3351], ["O", 0.5118, 0.1462, 0.8227], ["O", 0.5545, 0.942, 0.9744], ["O", 0.4802, 0.4032, 0.7146], ["Ca", 0.8356, 0.7075, 0.4859], ["Ca", 0.7647, 0.9769, 0.2744], ["Hf", 0.308, 0.0372, 0.4814], ["Ca", 0.0716, 0.071, 0.3293], ["Ca", 0.2815, 0.8642, 0.2499], ["Ca", 0.3347, 0.3757, 0.5812], ["O", 0.1534, 0.2295, 0.098], ["O", 0.3684, 0.182, 0.5615], ["O", 0.271, 0.3764, 0.3876], ["Hf", 0.994, 0.8266, 0.1082], ["Ca", 0.2046, 0.8008, 0.8947], ["O", 0.0431, 0.9142, 0.9641], ["O", 0.0913, 0.6847, 0.0256], ["Ca", 0.1053, 0.71, 0.3716], ["O", 0.8743, 0.6924, 0.9104], ["O", 0.8481, 0.3765, 0.2487], ["O", 0.9673, 0.5349, 0.779], ["O", 0.5231, 0.2507, 0.2974], ["Ca", 0.4834, 0.0584, 0.2507], ["Hf", 0.448, 0.8206, 0.0347], ["O", 0.8705, 0.5454, 0.0814], ["O", 0.4604, 0.4252, 0.9504], ["O", 0.7932, 0.051, 0.8327], ["Hf", 0.0084, 0.3121, 0.1304], ["O", 0.4814, 0.5832, 0.2684], ["O", 0.6236, 0.4576, 0.1264], ["Hf", 0.8664, 0.2601, 0.3793], ["Hf", 0.8938, 0.5553, 0.2562], ["O", 0.472, 0.8669, 0.2047], ["O", 0.3, 0.9556, 0.6385], ["O", 0.2475, 0.655, 0.2484], ["O", 0.0706, 0.4766, 0.1764], ["O", 0.969, 0.7098, 0.2348]]}, "structure_after_r2scan": {"lattice_angstrom": [[11.631, 0.075, -0.137], [0.075, 11.445, 0.069], [-0.137, 0.069, 11.94]], "sites_fractional": [["O", 0.964, 0.2779, 0.7487], ["Ca", 0.3391, 0.5298, 0.8225], ["O", 0.2779, 0.8971, 0.0442], ["O", 0.2397, 0.5894, 0.4766], ["Ca", 0.814, 0.0304, 0.0218], ["Ca", 0.3001, 0.3083, 0.9951], ["O", 0.4094, 0.16, 0.0791], ["Hf", 0.657, 0.0951, 0.7395], ["Ca", 0.8186, 0.3669, 0.6219], ["O", 0.6465, 0.6908, 0.8099], ["O", 0.5567, 0.6903, 0.0691], ["Hf", 0.3429, 0.5281, 0.3559], ["Ca", 0.8396, 0.2746, 0.8903], ["O", 0.6589, 0.2439, 0.9665], ["O", 0.395, 0.8229, 0.8633], ["O", 0.0858, 0.9316, 0.1971], ["Ca", 0.7044, 0.2809, 0.1457], ["Ca", 0.3417, 0.1041, 0.7446], ["O", 0.213, 0.2373, 0.8383], ["O", 0.883, 0.0948, 0.3629], ["O", 0.6879, 0.2669, 0.7249], ["O", 0.0428, 0.9694, 0.714], ["O", 0.9637, 0.2949, 0.5164], ["O", 0.7288, 0.3173, 0.4497], ["O", 0.34, 0.6504, 0.0182], ["Ca", 0.0799, 0.6057, 0.6298], ["Hf", 0.0961, 0.3663, 0.811], ["O", 0.022, 0.7795, 0.5233], ["O", 0.9868, 0.3775, 0.9598], ["O", 0.4912, 0.007, 0.4433], ["O", 0.8344, 0.7682, 0.6712], ["O", 0.7598, 0.5522, 0.607], ["O", 0.7014, 0.8531, 0.4071], ["Ca", 0.6047, 0.7366, 0.2592], ["Hf", 0.5154, 0.7862, 0.7561], ["Hf", 0.5815, 0.3558, 0.84], ["Hf", 0.5459, 0.1112, 0.0012], ["O", 0.1799, 0.7487, 0.7024], ["O", 0.748, 0.6077, 0.3178], ["O", 0.3266, 0.4457, 0.1528], ["Hf", 0.8029, 0.6275, 0.7543], ["O", 0.6527, 0.0848, 0.1424], ["Ca", 0.5627, 0.5572, 0.6168], ["Hf", 0.207, 0.5751, 0.1046], ["O", 0.2896, 0.0715, 0.3152], ["O", 0.1377, 0.0602, 0.5152], ["O", 0.4704, 0.4856, 0.4693], ["O", 0.1824, 0.4389, 0.6835], ["Hf", 0.9829, 0.5604, 0.9605], ["Ca", 0.002, 0.1376, 0.6286], ["O", 0.1753, 0.488, 0.9335], ["Hf", 0.61, 0.9206, 0.5298], ["Ca", 0.9051, 0.8853, 0.8082], ["Ca", 0.3384, 0.738, 0.5632], ["O", 0.8278, 0.8773, 0.1349], ["O", 0.9778, 0.5484, 0.4081], ["Ca", 0.319, 0.2576, 0.2454], ["Hf", 0.4761, 0.533, 0.0976], ["O", 0.4211, 0.6494, 0.7104], ["Ca", 0.5637, 0.2144, 0.4822], ["O", 0.2409, 0.8618, 0.4373], ["O", 0.5663, 0.9479, 0.7046], ["Ca", 0.1471, 0.0437, 0.0406], ["Hf", 0.13, 0.8868, 0.6018], ["O", 0.8902, 0.1993, 0.0767], ["O", 0.7162, 0.4643, 0.8484], ["O", 0.5382, 0.7684, 0.5754], ["Ca", 0.7079, 0.6085, 0.9915], ["Ca", 0.0995, 0.4002, 0.4327], ["O", 0.691, 0.0729, 0.5759], ["O", 0.0424, 0.2656, 0.3008], ["Ca", 0.6202, 0.4476, 0.3338], ["O", 0.5109, 0.1588, 0.8294], ["O", 0.5543, 0.9434, 0.9737], ["O", 0.4738, 0.4089, 0.7176], ["Ca", 0.8334, 0.7018, 0.4851], ["Ca", 0.7692, 0.9764, 0.2784], ["Hf", 0.3126, 0.0351, 0.4838], ["Ca", 0.079, 0.0709, 0.3314], ["Ca", 0.2767, 0.871, 0.2442], ["Ca", 0.3395, 0.3764, 0.5809], ["O", 0.1585, 0.2293, 0.1041], ["O", 0.3719, 0.178, 0.5691], ["O", 0.2788, 0.3732, 0.3842], ["Hf", 0.9861, 0.8245, 0.111], ["Ca", 0.2068, 0.7932, 0.8914], ["O", 0.0004, 0.9326, 0.9733], ["O", 0.0873, 0.692, 0.0233], ["Ca", 0.1072, 0.7082, 0.3752], ["O", 0.873, 0.6938, 0.9043], ["O", 0.8526, 0.3741, 0.2429], ["O", 0.9689, 0.534, 0.7812], ["O", 0.5228, 0.2535, 0.3041], ["Ca", 0.4877, 0.0625, 0.2526], ["Hf", 0.4404, 0.8267, 0.0327], ["O", 0.8666, 0.5554, 0.0804], ["O", 0.4603, 0.4288, 0.949], ["O", 0.7885, 0.0506, 0.8338], ["Hf", 0.0113, 0.311, 0.1327], ["O", 0.4813, 0.5834, 0.2642], ["O", 0.6245, 0.458, 0.1273], ["Hf", 0.8757, 0.2631, 0.3792], ["Hf", 0.8936, 0.5554, 0.2534], ["O", 0.4653, 0.8709, 0.1989], ["O", 0.3081, 0.9418, 0.6337], ["O", 0.245, 0.6554, 0.2483], ["O", 0.067, 0.482, 0.156], ["O", 0.9742, 0.7092, 0.2392]]}, "run_times": ["r²SCAN and HSE06 on the channel's crystal in our DFT code (8 atoms): 8 s on 16 vCPUs (Intel Xeon).", "melt, quench and vibrations of the glass with PET-MAD, 6 runs (108 atoms): 1,564 to 2,542 s each on 4 vCPUs (AMD EPYC).", "r²SCAN relaxation of the glass in our DFT code, 6 runs (108 atoms): 190 to 633 s each on 16 vCPUs (AMD EPYC, Intel Xeon).", "levels of the glass in our DFT code, once with HSE06 and twice with dielectric-dependent PBE0, 6 runs (108 atoms): 453 to 905 s each on 16 vCPUs (AMD EPYC, Intel Xeon).", "melt and quench of the insulator on the channel with PET-MAD, 10 runs (276 atoms): 727 to 1,948 s each on 16 vCPUs (AMD EPYC, Intel Xeon).", "r²SCAN relaxation of the stack in our DFT code, 10 runs (372 atoms): 219 to 561 s each on 16 vCPUs (AMD EPYC, Intel Xeon)."]}